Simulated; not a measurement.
{"formula": "Sr2TiMoO6", "space_group": "C2/m", "property": "electric field gradients and quadrupole couplings", "method": {"name": "r²SCAN+U (U = 1.4 eV on Ti and 2.7 eV on Mo)", "program": "dft", "known_error": "In our tests on 74 crystals, none a known magnet or with a U, 83 quadrupole couplings lay typically 10% from the measured ones, but small ones can be far off, and in four salts with nearly degenerate d orbitals Fe's Mössbauer splittings were mostly 1.6 to 3 times too large."}, "notes": ["The gradients are for atoms at rest. Vzz is the tensor's principal value of largest size. A coupling is the size of eQVzz/h, for the isotope's tabulated quadrupole moment Q (Stone, IAEA, INDC(NDS)-0833, 2021). A site's number counts its element's sites in the structure's order.", "The gradients are those of the magnetic state, whose order, uneven filling of the orbitals or slight distortion can give a site a gradient or an asymmetry that the structure's symmetry forbids. Where it makes a site's atoms differ, the largest is given. An NQR line leaves out the hyperfine field of that order, which would split it.", "The remaining notes are on the crystal's structure and ground state.", "The crystal's structure is within 0.1 Å of space group I4/m.", "The gap in r²SCAN+U may be too narrow, but a U on Mo or W can also open a gap in a crystal that is really a metal.", "r²SCAN+U can choose the wrong magnetic order, or give one to a crystal that really has none.", "With a U, an order of the d orbitals can distort a crystal far more than it really does."], "caution": "Some of these results are doubtful; see the notes after them.", "structure": {"cell": {"a": 7.855, "b": 7.92, "c": 5.582, "beta": 134.39}, "sites": [["Sr", "4g", 0, 0.2508, 0], ["Ti", "2c", 0, 0, 0.5], ["Mo", "2d", 0, 0.5, 0.5], ["O", "4h", 0, 0.2482, 0.5], ["O", "4i", 0.2149, 0, 0.4334], ["O", "4i", 0.2739, 0, 0.9834]], "relaxed_in": "r²SCAN+U (U = 1.4 eV on Ti and 2.7 eV on Mo)", "starting_structure": "a calculated one from the Materials Project"}, "values": {"sites": {"Sr": {"Vzz_1e21_V_per_m2": -3.54, "asymmetry": 0.42, "isotope": "87Sr", "quadrupole_coupling_size_MHz": 26.1, "highest_NQR_line_MHz": 4.29}, "Ti": {"Vzz_1e21_V_per_m2": -2.1, "asymmetry": 0.18, "Vzz_axis": "towards a neighbouring O", "isotope": "49Ti", "quadrupole_coupling_size_MHz": 12.6, "highest_NQR_line_MHz": 2.68}, "Mo": {"Vzz_1e21_V_per_m2": -10.8, "asymmetry": 0.02, "isotope": "95Mo", "quadrupole_coupling_size_MHz": 5.72, "highest_NQR_line_MHz": 1.72}, "O1": {"Vzz_1e21_V_per_m2": -2.96, "asymmetry": 0.83, "isotope": "17O", "quadrupole_coupling_size_MHz": 1.83, "highest_NQR_line_MHz": 0.499}, "O2": {"Vzz_1e21_V_per_m2": -3.26, "asymmetry": 0.81, "isotope": "17O", "quadrupole_coupling_size_MHz": 2.02, "highest_NQR_line_MHz": 0.55}, "O3": {"Vzz_1e21_V_per_m2": 3.83, "asymmetry": 0.13, "isotope": "17O", "quadrupole_coupling_size_MHz": 2.37, "highest_NQR_line_MHz": 0.709}}}, "ground_state": {"method": "r²SCAN+U", "program": "dft", "energy_above_hull_meV_per_atom": 8, "magnetic_order": "antiferromagnetic"}, "notes_on_the_results": {"notes": ["Where the asymmetry is near 1, Vzz's sign and axis say little.", "The remaining notes are on the crystal's structure and ground state.", "The crystal's relaxation began in space group I4/m with 10 atoms in the primitive cell, and didn't keep that symmetry.", "The electrons with a U may settle in several states, and this is the lowest that a search found in this cell."]}, "run_times": {"this_property": ["r²SCAN+U single point with electric field gradients (20 atoms, 150 k-points, spin-polarised): 28 s on 16 vCPUs (AMD EPYC)."]}}